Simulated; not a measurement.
{"title": "On GaF₃(01-12) at its sixfold site, one Ga atom takes 2 CH₃ in exchange for the surface's halide", "sort": "ligand exchange", "process": "A model of a step in thermal atomic layer etching. Materials and reagents are varied systematically, so this pair needn't be a known or workable etch.", "surface": "GaF₃(01-12) at its sixfold site. The reacting atom is one of the top Ga atoms, chosen for its bonds to F. It starts with 6 F as neighbours, of which 1 F is terminal.", "notation": "Each energy is that of its equation's right side less the left, so it's negative where energy is released. What isn't in square brackets is a gas.", "series": [{"series": "On fluorides and fluorinated surfaces, a metal atom takes 2 CH₃ in exchange for the surface's halide", "what_changes": "the surface", "here": "GaF₃(01-12) at its sixfold site"}, {"series": "On surfaces of GaF₃, a metal atom takes 2 CH₃ in exchange for the surface's halide", "what_changes": "the face or the site", "here": "GaF₃(01-12) at its sixfold site"}, {"series": "On GaF₃(01-12) at its sixfold site, one Ga atom takes 2 of an anionic ligand in exchange for the surface's halide", "what_changes": "the ligand", "here": "CH₃"}, {"series": "On GaF₃(01-12) at its sixfold site, one Ga atom takes one CH₃ after another", "what_changes": "their number", "here": 2}], "method": {"slab": "The slab was cut from the crystal, at r²SCAN+rVV10's lattice, as a stoichiometric and nonpolar one whose ending the learned potential PET-MAD chose. Both its sides were relaxed in r²SCAN+rVV10 before its lowest atoms were held. For this record DFT relaxed all but the 56 held atoms of the slab's 192 (Ga₄₈F₁₄₄), in a periodic cell of 14.21 by 14.21 Å at 86° (2.01 nm²) that is 30 Å high.", "dft": "Plane-wave PAW DFT in our DFT code, with a cutoff of 570 eV (around which the plane waves fade out), the Γ point alone, Gaussian smearing of 0.02 eV and a dipole correction. Each gas is one molecule in a box, at the same cutoff. Structures were converged on r²SCAN+rVV10's own forces, to 0.03 eV/Å unless a doubt says otherwise, by our optimiser, in which a learned potential only chooses the next point. Each energy is then a single point with a search for lower electronic states, magnetic ones included. The values in HSE06-D3(BJ), rev-vdW-DF2, RPBE and ωB97M-V are such single points on r²SCAN+rVV10's structures, and not those methods' own minima or saddles. RPBE has no dispersion term, so can put a state that dispersion binds, as it does a large adsorbed molecule, far too high.", "search": "Each changed surface was searched with the potential PET-MAD-S 1.6, learned from r²SCAN without spin, with D3(BJ) added, in 144 to 816 relaxations from random starts, short hot dynamics, ligands placed anew and hops of anions. Only forms in which every ligand is whole and bonded to the reacting atom, and no other metal atom has moved by over 1.6 Å, were counted. Those counts include a deeper search, from new starts and with more moves of anions, for the surface with 2 CH₃ on its Ga atom and 2 F fewer and the surface without its Ga atom and 3 F. The vacancy was also searched without the limit on moves. Molecules' shapes and spins were searched with the learned potential OrbMol-v2. DFT relaxed the lowest one or few of each, and its own lowest is given. A lower form may exist.", "crystal": "The bulk crystal is GaF₃ in the space group R-3c, relaxed in r²SCAN+rVV10, with a 5×5×5 mesh of k-points."}, "known_errors": ["This sort missed our check against the temperatures at which chlorosilanes and TiCl₄ begin to etch fluoride powders, which tests only an order. Over 17 cases, the energy of an atom's whole removal from one flat face in r²SCAN+rVV10 put 28 of 38 like pairs (74%) in the measured order, where the mark was 75% and chance gives 50%. Those cases rest on seven slabs, and no other ligand or sort of surface was tested.", "A search with twice the effort and another seed led DFT to a form of one of the changed surfaces over 0.1 eV lower in 11 of 46 repeated cases (by up to 1.33 eV). Those repeats were made without any deeper search. On halides, slabs with 1.5 to 2.1 times the atoms changed 12 cases' energies by 0.076 eV on average (2.1% of their mean size), and by at most 0.22. VASP, on the same structures and where it found the same total moments, changed 26 cases' energies by 0.035 eV on average (1.3% of their mean size), and by at most 0.18. A finer k-mesh changed 24 cases' energies by 0.007 eV on average (0.2% of their mean size), and by at most 0.08.", "With two or more ligands on the atom, one search alone can miss a far lower form. ", "Molecules and crystals passed our check of the changes between like cases, against measured or tabulated enthalpies, which include the vibrations that these energies lack. r²SCAN+rVV10's mean errors, with their shares of the enthalpies' mean size, were 0.17 eV (5%) for 19 sublimations of halides, 0.10 eV (9%) for 13 gaseous dimers and adducts, 0.31 eV (33%) for 9 gas reactions that each exchange two to four F for Cl (half of it from InF₃ alone) and 0.33 eV (35%) for 4 reactions that form gaseous acetylacetonates. In the first two groups its values mostly lie above the enthalpies. On r²SCAN+rVV10's structures the four shares were 4, 8, 50 and 52% in HSE06-D3(BJ); 11, 10, 39 and 46% in rev-vdW-DF2; 43, 42, 41 and 53% in RPBE; 4, 5, 35 and 24% in ωB97M-V.", "Energies are electronic ones, extrapolated to no smearing, with no zero-point, thermal or entropy terms and no spin–orbit coupling. They hold for this slab and coverage, and the slab's size wasn't varied for this case.", "These are differences between minima. No barrier was calculated, nor any decomposition of the ligands, and each gas is the one written molecule, though some would condense or form larger ones."], "values": [{"quantity": "energy to take up the last ligand from its acid", "definition": "[the surface with 1 CH₃ on its Ga atom and 1 F fewer] + CH₄ → [the surface with 2 CH₃ on its Ga atom and 2 F fewer] + HF", "eV": {"r²SCAN+rVV10": 1.91, "HSE06-D3(BJ)": 1.64, "rev-vdW-DF2": 1.61, "RPBE": 1.52, "ωB97M-V": 1.82}, "agreement": "The 4 methods with dispersion agree on the sign, and span 0.30 eV, or 16% of r²SCAN+rVV10's value. RPBE, without dispersion, has the same sign as r²SCAN+rVV10."}, {"quantity": "energy for the atom to leave with its ligands", "definition": "[the surface with 2 CH₃ on its Ga atom and 2 F fewer] → [the surface without its Ga atom and 3 F] + GaF(CH₃)₂", "eV": {"r²SCAN+rVV10": 3.5, "HSE06-D3(BJ)": 3.15, "rev-vdW-DF2": 2.82, "RPBE": 1.26, "ωB97M-V": 3.27}, "agreement": "The 4 methods with dispersion agree on the sign, and span 0.68 eV, or 19% of r²SCAN+rVV10's value. RPBE, without dispersion, has the same sign as r²SCAN+rVV10."}, {"quantity": "energy for the atom to leave as its plain halide", "definition": "[the starting surface] → [the surface without its Ga atom and 3 F] + GaF₃", "eV": {"r²SCAN+rVV10": 4.67, "HSE06-D3(BJ)": 4.11, "rev-vdW-DF2": 3.62, "RPBE": 2.06, "ωB97M-V": 4.39}, "agreement": "The 4 methods with dispersion agree on the sign, and span 1.05 eV, or 22% of r²SCAN+rVV10's value. RPBE, without dispersion, has the same sign as r²SCAN+rVV10."}, {"quantity": "energy of the whole removal from this site", "definition": "[the starting surface] + 2 CH₄ → [the surface without its Ga atom and 3 F] + GaF(CH₃)₂ + 2 HF", "eV": {"r²SCAN+rVV10": 6.29, "HSE06-D3(BJ)": 5.52, "rev-vdW-DF2": 5.1, "RPBE": 3.57, "ωB97M-V": 5.87}, "agreement": "The 4 methods with dispersion agree on the sign, and span 1.19 eV, or 19% of r²SCAN+rVV10's value. RPBE, without dispersion, has the same sign as r²SCAN+rVV10."}, {"quantity": "energy of the vacancy's healing", "definition": "[the surface without its Ga atom and 3 F] → [the surface without its Ga atom and 3 F, with its other metal atoms free to change sites]", "eV": {"r²SCAN+rVV10": -0.97, "HSE06-D3(BJ)": -0.92, "rev-vdW-DF2": -0.96, "RPBE": -1.15, "ωB97M-V": -0.94}, "agreement": "The 4 methods with dispersion agree on the sign, and span 0.05 eV, or 5% of r²SCAN+rVV10's value. RPBE, without dispersion, has the same sign as r²SCAN+rVV10."}, {"quantity": "energy of the whole removal from the bulk crystal", "definition": "[one Ga atom's share of the bulk crystal] + 2 CH₄ → GaF(CH₃)₂ + 2 HF", "eV": {"r²SCAN+rVV10": 4.55, "HSE06-D3(BJ)": 3.95, "rev-vdW-DF2": 3.69, "RPBE": 2.65, "ωB97M-V": 4.24}, "agreement": "The 4 methods with dispersion agree on the sign, and span 0.86 eV, or 19% of r²SCAN+rVV10's value. RPBE, without dispersion, has the same sign as r²SCAN+rVV10."}, {"quantity": "dimerisation energy of the product", "definition": "2 GaF(CH₃)₂ → (GaF(CH₃)₂)₂", "eV": {"r²SCAN+rVV10": -1.79, "HSE06-D3(BJ)": -1.61, "rev-vdW-DF2": -1.49, "RPBE": -1.07, "ωB97M-V": -1.71}, "agreement": "The 4 methods with dispersion agree on the sign, and span 0.30 eV, or 17% of r²SCAN+rVV10's value. RPBE, without dispersion, has the same sign as r²SCAN+rVV10."}, {"quantity": "energy to take up the last ligand from another reagent", "definition": "[the surface with 1 CH₃ on its Ga atom and 1 F fewer] + Al(CH₃)₃ → [the surface with 2 CH₃ on its Ga atom and 2 F fewer] + AlF(CH₃)₂", "eV": {"r²SCAN+rVV10": -0.26, "HSE06-D3(BJ)": -0.4, "rev-vdW-DF2": -0.49, "RPBE": -0.54, "ωB97M-V": -0.29}, "agreement": "The 4 methods with dispersion agree on the sign, and span 0.23 eV, or 88% of r²SCAN+rVV10's value. RPBE, without dispersion, has the same sign as r²SCAN+rVV10."}, {"quantity": "energy of the whole removal from this site by that reagent", "definition": "[the starting surface] + 2 Al(CH₃)₃ → [the surface without its Ga atom and 3 F] + GaF(CH₃)₂ + 2 AlF(CH₃)₂", "eV": {"r²SCAN+rVV10": 1.95, "HSE06-D3(BJ)": 1.45, "rev-vdW-DF2": 0.9, "RPBE": -0.55, "ωB97M-V": 1.64}, "agreement": "The 4 methods with dispersion agree on the sign, and span 1.05 eV, or 54% of r²SCAN+rVV10's value. RPBE, without dispersion, has the opposite sign to r²SCAN+rVV10."}], "notes": ["In the search for the surface with 1 CH₃ on its Ga atom and 1 F fewer, the learned potential met a form 0.48 eV below its own lowest, in which a ligand broke up or bonded to another atom than a metal's, and which DFT didn't calculate. That form was passed over, so the state may be metastable.", "In the search for the surface with 2 CH₃ on its Ga atom and 2 F fewer, the learned potential met a form 2.17 eV below its own lowest, in which a ligand broke up or bonded to another atom than a metal's, and which DFT didn't calculate. That form was passed over, so the state may be metastable.", "The energies of leaving and removal are to the vacancy at the atom's own site. Adding the energy of healing gives them once its neighbours have moved."], "states": {"about": "All of these are r²SCAN+rVV10's, unless a key names another method. An atom's number is its place in the cell, and a bonded neighbour is any atom within about 1.3 times the sum of the covalent radii. A slab's gap and edges are those of the whole thin slab at its k-points, surface states and underside included, so they aren't the material's own. Where a molecule has no bound empty level, its LUMO is a state of its box. The dipole is the whole cell's, and is positive where its positive end is on top. Numbers differ from state to state. Positions are those of the reacting atom, its ligands and their bonded neighbours, or of the atoms around a vacancy, with the vacuum along +z.", "each": [{"state": "the starting surface", "formula": "Ga₄₈F₁₄₄", "bonded_neighbours_Å": {"Ga46": "F182 1.74, F141 1.92, F149 1.94, F171 1.94, F168 1.96, F128 1.96"}, "bonds_that_tie_it_to_the_surface_Å": {"Ga46": [1.92, 1.94, 1.94, 1.96, 1.96]}, "bader_charges_e": {"Ga46": 2.22}, "gap_eV": {"r²SCAN+rVV10": 4.49, "HSE06-D3(BJ)": 6.03}, "band_edges_from_the_vacuum_eV": {"r²SCAN+rVV10": {"highest_filled": -10.25, "lowest_empty": -5.76}, "HSE06-D3(BJ)": {"highest_filled": -11.43, "lowest_empty": -5.4}}, "dipole_e_Å": 0.0, "positions_Å": "Ga46 4.77 7.76 15.10; F128 5.06 7.21 13.24; F141 6.63 7.32 15.37; F149 4.32 5.91 15.44; F168 5.35 9.52 14.47; F171 2.97 8.10 14.45; F182 4.41 8.32 16.70"}, {"state": "the surface with 1 CH₃ on its Ga atom and 1 F fewer", "formula": "Ga₄₈CH₃F₁₄₃", "bonded_neighbours_Å": {"Ga46": "C192 1.94, F141 1.98, F149 2.00, F181 2.00, F168 2.03, F128 2.03"}, "bonds_that_tie_it_to_the_surface_Å": {"Ga46": [1.98, 2.0, 2.0, 2.03, 2.03]}, "ligands'_bonds_to_metal_atoms_Å": ["CH₃: C192–Ga46 1.94"], "rise_from_its_starting_place_Å": 0.16, "bader_charges_e": {"Ga46": 1.9, "C192": -0.39, "sum over the ligands": -0.29}, "gap_eV": {"r²SCAN+rVV10": 3.59, "HSE06-D3(BJ)": 4.59}, "dipole_e_Å": 0.38}, {"state": "the surface with 2 CH₃ on its Ga atom and 2 F fewer", "formula": "Ga₄₈C₂H₆F₁₄₂", "other_starts_relaxed_by_dft_lie_higher_by_eV": [0.01, 0.17, 0.18, 0.18, 0.78], "bonded_neighbours_Å": {"Ga46": "F141 1.88, F149 2.03, F168 2.11, C195 1.92, C191 2.22"}, "bonds_that_tie_it_to_the_surface_Å": {"Ga46": [1.88, 2.03, 2.11]}, "ligands'_bonds_to_metal_atoms_Å": ["CH₃: C191–Ga44 1.98, C191–Ga46 2.22", "CH₃: C195–Ga46 1.92"], "rise_from_its_starting_place_Å": 1.12, "bader_charges_e": {"Ga46": 1.74, "C191": -0.6, "C195": -0.4, "sum over the ligands": -0.54}, "gap_eV": {"r²SCAN+rVV10": 4.11, "HSE06-D3(BJ)": 5.08}, "band_edges_from_the_vacuum_eV": {"r²SCAN+rVV10": {"highest_filled": -9.07, "lowest_empty": -4.96}, "HSE06-D3(BJ)": {"highest_filled": -9.67, "lowest_empty": -4.59}}, "dipole_e_Å": 0.94, "positions_Å": "Ga44 1.17 7.79 14.79; Ga46 5.09 7.63 16.22; F141 6.71 7.26 15.34; F149 4.68 5.67 15.85; F168 5.32 9.54 15.35; C191 2.96 7.83 15.64; H192 2.84 6.98 16.30; H193 3.00 8.81 16.11; H194 3.53 7.68 14.71; C195 5.40 7.84 18.11; H196 4.52 7.53 18.67; H197 6.24 7.20 18.37; H198 5.64 8.88 18.32"}, {"state": "CH₄", "formula": "CH₄", "bonded_neighbours_Å": {"H1": "C2 1.09"}, "bader_charges_e": {"H1": -0.01, "C2": 0.02}}, {"state": "HF", "formula": "HF", "bonded_neighbours_Å": {"H1": "F2 0.92"}, "bader_charges_e": {"H1": 0.72, "F2": -0.72}}, {"state": "the surface without its Ga atom and 3 F", "formula": "Ga₄₇F₁₄₁", "other_starts_relaxed_by_dft_lie_higher_by_eV": [0.04, 0.28, 0.29, 0.38], "bonded_neighbours_Å": {"F178": "Ga34 1.86, Ga44 2.02", "F165": "Ga42 1.74", "F140": "Ga31 1.74", "F127": "Ga25 1.88, Ga34 1.93", "Ga34": "F147 1.80, F148 1.85, F178 1.86, F127 1.93, F170 1.94", "Ga44": "F168 1.84, F95 1.85, F171 1.87, F169 1.95, F178 2.02, F179 2.05", "Ga35": "F177 1.73, F162 1.84, F142 1.87, F149 1.89, F143 1.94"}, "gap_eV": {"r²SCAN+rVV10": 4.25, "HSE06-D3(BJ)": 5.78}, "dipole_e_Å": 0.52, "positions_Å": "Ga34 4.30 5.63 14.39; Ga35 4.36 0.48 15.04; Ga44 1.24 7.34 14.86; F127 5.02 6.93 13.16; F140 6.70 7.30 15.70; F165 5.46 9.54 14.65; F178 3.23 7.01 15.01"}, {"state": "GaF(CH₃)₂", "formula": "GaC₂H₆F", "bonded_neighbours_Å": {"Ga1": "F2 1.77, C3 1.94, C7 1.94"}, "bader_charges_e": {"Ga1": 1.49, "F2": -0.76, "C3": -0.41, "C7": -0.41}, "homo_lumo_gap_eV": {"r²SCAN+rVV10": 5.87, "HSE06-D3(BJ)": 6.65}, "positions_Å": "Ga1 8.03 7.51 8.18; F2 8.15 6.05 7.19; C3 7.70 9.07 7.07; H4 8.49 9.15 6.32; H5 6.76 8.94 6.54; H6 7.66 9.99 7.64; C7 8.26 7.12 10.06; H8 9.24 6.66 10.21; H9 8.18 8.00 10.69; H10 7.51 6.39 10.36"}, {"state": "GaF₃", "formula": "GaF₃", "bonded_neighbours_Å": {"Ga1": "F4 1.72, F2 1.72, F3 1.72"}, "bader_charges_e": {"Ga1": 2.07, "F4": -0.69}}, {"state": "the surface without its Ga atom and 3 F, with its other metal atoms free to change sites", "formula": "Ga₄₇F₁₄₁", "other_starts_relaxed_by_dft_lie_higher_by_eV": [0.09, 0.1, 0.11, 0.23], "bonded_neighbours_Å": {"F168": "Ga31 1.72", "Ga31": "F168 1.72, F139 1.84, F138 1.90, F165 1.91, F127 2.01", "F165": "Ga42 1.85, Ga31 1.91", "F127": "Ga25 1.86, Ga31 2.01", "Ga34": "F140 1.72, F149 1.84, F147 1.87, F146 1.92, F171 1.93", "Ga36": "F177 1.76, F146 1.85, F89 1.87, F101 1.88, F104 1.91", "Ga44": "F95 1.85, F170 1.86, F169 1.89, F172 1.95, F97 1.98, F96 1.99", "Ga15": "F174 1.71, F179 1.89, F137 1.90, F99 1.91, F95 1.92"}, "gap_eV": {"r²SCAN+rVV10": 4.44, "HSE06-D3(BJ)": 5.98}, "dipole_e_Å": 0.3}, {"state": "(GaF(CH₃)₂)₂", "formula": "Ga₂C₄H₁₂F₂", "bonded_neighbours_Å": {"Ga1": "C3 1.94, C7 1.94, F12 1.95, F2 1.95", "Ga11": "C13 1.94, C17 1.94, F2 1.95, F12 1.95"}, "bader_charges_e": {"Ga1": 1.56, "Ga11": 1.56, "F12": -0.78, "C17": -0.4}}, {"state": "Al(CH₃)₃", "formula": "AlC₃H₉", "bonded_neighbours_Å": {"Al1": "C2 1.95, C10 1.95, C6 1.95"}, "bader_charges_e": {"Al1": 2.35, "C10": -0.75}}, {"state": "AlF(CH₃)₂", "formula": "AlC₂H₆F", "bonded_neighbours_Å": {"Al1": "F2 1.66, C3 1.94, C7 1.94"}, "bader_charges_e": {"Al1": 2.41, "F2": -0.89, "C7": -0.77}}]}, "run_times": ["r²SCAN+rVV10 relaxation in our DFT code, with the learned potential PET-MAD choosing the steps, 18 runs (188 to 198 atoms): 59 to 623 s each on 16 vCPUs (AMD EPYC, Intel Xeon).", "r²SCAN+rVV10 single point in our DFT code, with a search for lower electronic states, 18 runs (188 to 198 atoms): 106 to 388 s each on 16 vCPUs (AMD EPYC, Intel Xeon).", "search for low forms with the learned potential PET-MAD and D3(BJ), 8 runs (188 to 198 atoms): 1,773 to 7,523 s each on 16 vCPUs (AMD EPYC, Intel Xeon).", "rev-vdW-DF2 single point in our DFT code, with a search for lower electronic states, 5 runs (188 to 198 atoms): 71 to 361 s each on 16 vCPUs (AMD EPYC, Intel Xeon).", "RPBE single point in our DFT code, with a search for lower electronic states, 5 runs (188 to 198 atoms): 50 to 232 s each on 16 vCPUs (AMD EPYC, Intel Xeon).", "HSE06-D3(BJ) single point in our DFT code, with a search for lower electronic states (192 atoms): 21 s on one H200.", "ωB97M-V single point in our DFT code, with a search for lower electronic states (192 atoms): 58 s on one H200.", "HSE06-D3(BJ) single point in our DFT code, with a search for lower electronic states, 3 runs (188 to 195 atoms): 686 to 1,052 s each on 16 vCPUs (AMD EPYC, Intel Xeon).", "a run of our DFT code that needed more memory, 3 runs (188 to 195 atoms): 745 to 1,726 s each on 16 vCPUs (AMD EPYC, Intel Xeon).", "ωB97M-V single point in our DFT code, with a search for lower electronic states, 4 runs (188 to 198 atoms): 56 to 69 s each on one H100.", "HSE06-D3(BJ) single point in our DFT code, with a search for lower electronic states (198 atoms): 24 s on one H100.", "search for a molecule's low forms with the learned potential OrbMol-v2, 7 runs (2 to 19 atoms): 12 to 72 s each on 8 vCPUs (AMD EPYC).", "r²SCAN+rVV10 relaxation of a molecule in our DFT code, with the learned potential OrbMol-v2 choosing the steps, 7 runs (2 to 20 atoms): 12 to 36 s each on 16 vCPUs (AMD EPYC).", "r²SCAN+rVV10 single point of a molecule in our DFT code, with a search for lower electronic states, 6 runs (2 to 13 atoms): 29 to 50 s each on 8 vCPUs (AMD EPYC).", "rev-vdW-DF2 single point of a molecule in our DFT code, with a search for lower electronic states, 6 runs (2 to 13 atoms): 18 to 47 s each on 8 vCPUs (AMD EPYC, Intel Xeon).", "RPBE single point of a molecule in our DFT code, with a search for lower electronic states, 6 runs (2 to 13 atoms): 9 to 20 s each on 8 vCPUs (AMD EPYC).", "HSE06-D3(BJ) single point of a molecule in our DFT code, with a search for lower electronic states, 6 runs (2 to 13 atoms): 19 to 41 s each on 8 vCPUs (AMD EPYC).", "ωB97M-V single point of a molecule in our DFT code, with a search for lower electronic states, 3 runs (2 to 5 atoms): 61 to 72 s each on 8 vCPUs (AMD EPYC).", "a run of our DFT code that needed more memory, 3 runs (10 to 13 atoms): 31 to 65 s each on 8 vCPUs (AMD EPYC).", "ωB97M-V single point of a molecule in our DFT code, with a search for lower electronic states, 4 runs (10 to 20 atoms): 19 to 20 s each on one H200.", "r²SCAN+rVV10 single point of a molecule in our DFT code, with a search for lower electronic states (20 atoms): 46 s on 16 vCPUs (AMD EPYC).", "rev-vdW-DF2 single point of a molecule in our DFT code, with a search for lower electronic states (20 atoms): 38 s on 16 vCPUs (AMD EPYC).", "RPBE single point of a molecule in our DFT code, with a search for lower electronic states (20 atoms): 16 s on 16 vCPUs (AMD EPYC).", "HSE06-D3(BJ) single point of a molecule in our DFT code, with a search for lower electronic states (20 atoms): 11 s on one H200.", "r²SCAN+rVV10 single point of the bulk crystal in our DFT code, with a search for lower electronic states (8 atoms): 5 s on 16 vCPUs (AMD EPYC).", "rev-vdW-DF2 single point of the bulk crystal in our DFT code, with a search for lower electronic states (8 atoms): 5 s on 16 vCPUs (AMD EPYC).", "RPBE single point of the bulk crystal in our DFT code, with a search for lower electronic states (8 atoms): 4 s on 16 vCPUs (AMD EPYC).", "HSE06-D3(BJ) single point of the bulk crystal in our DFT code, with a search for lower electronic states (8 atoms): 56 s on 16 vCPUs (AMD EPYC).", "ωB97M-V single point of the bulk crystal in our DFT code, with a search for lower electronic states (8 atoms): 18 s on one H200."]}